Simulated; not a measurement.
{"formula": "ZrNbFe", "space_group": "Amm2", "property": "relaxed structure and formation energy", "method": {"name": "r²SCAN", "program": "dft", "known_error": "On magnetic metals in our tests, it missed measured formation enthalpies by 0.08 eV per atom and volumes by 2% on average. Its competing phases and elements may have used any of our builds. Put on one zero, their energies agreed within 0.13 meV per atom in nine of ten, but about one magnetic run in fifty ended in another state."}, "notes": ["A learned potential took the relaxation's first steps, and DFT finished it. No distortion of lower symmetry was looked for, except any that an order of spins or orbitals brings, so the crystal may be unstable against one.", "The hull is built from a list of measured and predicted phases of these elements, in the same method. Most of those were relaxed by a learned potential and then loosely by DFT, which in a few left the potential's cell as it was.", "In our tests the cohesive energies of 22 transition metals missed by 0.4 eV per atom on average, and a compound carries its elements' errors in proportion.", "The states at the Fermi level are averaged over about 0.1 eV.", "A label such as Zr1 counts that element's sites, in the structure's order.", "The formation energy is relative to ω-Zr (lower in r²SCAN than its usual form), bcc Nb and ferromagnetic bcc Fe.", "Our list of phases has no other structure of this formula, so none was compared.", "r²SCAN puts the magnetic metals Cr, Fe and Co too low in energy beside many of their compounds, so one that has been made can seem unstable, most of all where that element is among its competing phases. In our tests, the formation energies of CoSb, Co₂P, Zr₂Co, HfCo₂, FeGe, FeSi and Cr₃Si lay about 0.1 to 0.2 eV per atom above measured ones, but those of Pt's alloys with Cr or Fe (CrPt₃, FePt, FePt₃ and Fe₃Pt) lay about as far below.", "r²SCAN can give a metal moments that are too large, or that the real one lacks, and can choose the wrong order."], "caution": "Some of these results are doubtful; see the notes after them.", "structure": {"cell": {"a": 8.633, "b": 5.361, "c": 9.103}, "sites": [["Zr", "4c", 0.1977, 0, 0], ["Zr", "4c", 0.3231, 0, 0.3321], ["Nb", "4c", 0.2608, 0, 0.6606], ["Nb", "4d", 0, 0.2411, 0.2592], ["Fe", "2a", 0, 0, 0.5054], ["Fe", "2b", 0.5, 0, 0.8408], ["Fe", "4e", 0.5, 0.2383, 0.0801]], "relaxed_in": "r²SCAN", "before_relaxation": {"source": "a guess, made by putting other elements into another crystal's structure, and relaxing or resizing it with learned potentials", "space_group": "Amm2", "cell": {"a": 8.574, "b": 5.425, "c": 9.095}, "sites": [["Zr", "4c", 0.1994, 0, 0], ["Zr", "4c", 0.322, 0, 0.3331], ["Nb", "4c", 0.2661, 0, 0.6633], ["Nb", "4d", 0, 0.2427, 0.2579], ["Fe", "2a", 0, 0, 0.5019], ["Fe", "2b", 0.5, 0, 0.8444], ["Fe", "4e", 0.5, 0.2336, 0.0791]]}}, "values": {"formation_energy_eV_per_atom": -0.01, "energy_above_hull_meV_per_atom": 89, "cohesive_energy_eV_per_atom": 5.61, "band_gap_eV": 0.0, "states_at_fermi_level_per_eV_per_atom": 0.84, "unenhanced_sommerfeld_coefficient_mJ_per_K2_per_mol_of_atoms": 1.97, "density_g_per_cm3": 7.57, "volume_Å3_per_atom": 17.55, "magnetic_order": "antiferromagnetic", "kind_of_order_is_decided_in_this_method": false, "net_moment_μB_per_formula_unit": 0.0, "dimensions_of_bonding": 3, "is_polar": true, "nearest_neighbours_Å": {"Fe–Fe": 2.53, "Nb–Fe": 2.59, "Nb–Nb": 2.59, "Zr–Fe": 2.98, "Zr–Nb": 3.04}, "neighbours": {"Zr1": "5 Fe (1 at 2.98, 2 at 3.00 and 2 at 3.18 Å), 7 Nb at 3.10 to 3.19 Å and 4 Zr (1 at 3.21, 2 at 3.27 and 1 at 3.41 Å)", "Zr2": "5 Nb (1 at 3.04, 2 at 3.14 and 2 at 3.15 Å), 7 Fe at 3.04 to 3.20 Å and 4 Zr (1 at 3.05, 1 at 3.21 and 2 at 3.27 Å)", "Nb1": "4 Fe (2 at 2.60, 1 at 2.64 and 1 at 2.66 Å), 2 Nb at 2.79 Å and 6 Zr at 3.04 to 3.15 Å [icosahedron]", "Nb2": "4 Nb (1 at 2.59, 1 at 2.78 and 2 at 2.79 Å), 2 Fe at 2.59 and 2.70 Å and 6 Zr (2 at 3.11, 2 at 3.14 and 2 at 3.19 Å) [icosahedron]", "Fe1": "6 Nb (2 at 2.59, 2 at 2.66 and 2 at 2.70 Å) and 6 Zr (4 at 3.18 and 2 at 3.20 Å) [icosahedron]", "Fe2 and Fe3": "4 Fe at 2.53 to 2.81 Å, 2 Nb at 2.60 to 2.64 Å and 6 Zr at 2.98 to 3.09 Å [icosahedron]"}, "lowest_mixture_of_other_formulas": [{"formula": "ZrFe2", "space_group": "Fd-3m", "share_of_atoms": 0.5, "formation_energy_eV_per_atom": -0.199, "structure_is_from": "the Materials Project"}, {"formula": "Nb", "share_of_atoms": 0.333}, {"formula": "Zr", "share_of_atoms": 0.167}], "energy_above_that_mixture_meV_per_atom": 89}, "notes_on_the_results": {"notes": ["The relaxed crystal is itself among the listed phases, one built by analogy with a form of ZrVFe.", "The magnetic order is undecided, since the lowest states are too close to rank with confidence.", "In its magnetic order, a distortion shifts atoms by up to 0.01 Å, which is averaged out in the structure that is given."]}, "run_times": {"relaxation_and_ground_state": ["The learned potential PET-OMat, first guess at the structure, which DFT may not use (12 atoms): 8 s on 4 vCPUs (AMD EPYC).", "r²SCAN single point (12 atoms, 48 k-points, spin-polarised): 48 s on 4 vCPUs (AMD EPYC).", "r²SCAN single point, 4 runs (12 atoms, spin-polarised, light settings): from 32 s (180 k-points) to 4.8 min (240 k-points) on 16 vCPUs (AMD EPYC), summing to 7.2 min.", "r²SCAN relaxation, 6 runs: from 24 s (12 atoms, 180 k-points, 8 steps) to 75 s (12 atoms, 180 k-points, spin-polarised, 8 steps) on 16 vCPUs (AMD EPYC), summing to 4.4 min.", "r²SCAN single point (12 atoms, 240 k-points, light settings): 22 s on 4 vCPUs (AMD EPYC).", "r²SCAN single point, 30 runs (spin-polarised): from 13 s (12 atoms, 180 k-points, light settings) to 1.7 min (24 atoms, 120 k-points, light settings) on 16 vCPUs (AMD EPYC), summing to 21 min.", "r²SCAN single point with band energies (24 atoms, 240 k-points, bands at 146 k-points, spin-polarised): 3.6 min on 16 vCPUs (AMD EPYC).", "Together these used 9.9 vCPU-hours."]}}